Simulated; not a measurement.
{"formula": "Sr3Ag4Al4", "space_group": "I-43m", "property": "electric field gradients and quadrupole couplings", "method": {"name": "r²SCAN", "program": "dft", "known_error": "In our tests on 74 crystals, 83 quadrupole couplings of various elements lay typically 10% from the measured ones, and within 25% four times in five, though small ones can be far off."}, "notes": ["The gradients are for atoms at rest. Vzz is the tensor's principal value of largest size. A coupling is the size of eQVzz/h, for the isotope's tabulated quadrupole moment Q (Stone, IAEA, INDC(NDS)-0833, 2021)."], "caution": "Some of these results are doubtful; see the notes after them.", "values": {"sites": {"Sr": {"Vzz_1e21_V_per_m2": -6.51, "asymmetry": 0.0, "isotope": "87Sr", "quadrupole_coupling_size_MHz": 48.0, "highest_NQR_line_MHz": 8.0}, "Ag": {"Vzz_1e21_V_per_m2": -7.47, "asymmetry": 0.0}, "Al": {"Vzz_1e21_V_per_m2": -0.4, "asymmetry": 0.0, "Vzz_axis": "along ⟨111⟩ (towards a neighbouring Ag)", "isotope": "27Al", "quadrupole_coupling_size_MHz": 1.4, "highest_NQR_line_MHz": 0.421}}}, "structure": {"cell": {"a": 8.113}, "sites": [["Sr", "6b", 0, 0.5, 0.5], ["Ag", "8c", 0.1941, 0.1941, 0.1941], ["Al", "8c", 0.3752, 0.3752, 0.3752]], "relaxed_in": "r²SCAN", "starting_structure": "a calculated one from the Alexandria database"}, "ground_state": {"method": "r²SCAN", "program": "dft", "energy_above_hull_meV_per_atom": 23, "magnetic_order": "none"}, "notes_on_the_results": {"notes": ["Among the atoms of Al, Vzz lies along 4 different directions.", "By Löwdin's projections, Al's p orbital along the axis of Vzz holds 0.82 electrons, and the two across it 0.89 each on average. These counts move charge from anions to cations, so they compare only between sites with like neighbours, and to about 0.03 electron. In our tests an imbalance of under 0.2 electron followed the gradient poorly.", "At Sr and Ag, a coarser mesh of k-points may change the gradient by up to a quarter, or by 0.04 × 10²¹ V/m² where it is small."]}, "run_times": {"this_property": ["r²SCAN single point with electric field gradients, 2 runs (11 atoms): 10 s (7×7×7 k-mesh) and 16 s (9×9×9 k-mesh) on 4 vCPUs (AMD EPYC).", "r²SCAN single point (11 atoms, 7×7×7 k-mesh): 20 s on 4 vCPUs (AMD EPYC).", "Together these used 3.1 vCPU-minutes."]}}